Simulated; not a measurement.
{"formula": "S8O", "space_group": "Pca2_1", "property": "relaxed structure and formation energy", "method": {"name": "r²SCAN+rVV10", "program": "dft", "known_error": "On crystals of molecules or chains in our tests, it missed measured formation enthalpies by 0.07 eV per atom and volumes by 3% on average. Its competing phases and elements may have used any of our builds. Put on one zero, their energies agreed within 0.13 meV per atom in nine of ten, but about one magnetic run in fifty ended in another state."}, "notes": ["A learned potential took the relaxation's first steps, and DFT finished it. No distortion of lower symmetry was looked for, except any that an order of spins or orbitals brings, so the crystal may be unstable against one.", "The hull is built from a list of measured and predicted phases of these elements, in the same method. Most of those were relaxed by a learned potential and then loosely by DFT, which in a few left the potential's cell as it was.", "The cohesive energy is relative to free atoms, and not to free molecules.", "A label such as S1 counts that element's sites, in the structure's order.", "Our list of phases has no other structure of this formula, so none was compared.", "In a crystal of molecules, the gap in r²SCAN+rVV10 was typically 35 to 45% narrower than by G₀W₀ in our tests."], "values": {"formation_energy_eV_per_atom": -0.13, "energy_above_hull_meV_per_atom": 48, "cohesive_energy_eV_per_atom": 3.18, "band_gap_eV": 2.43, "gap_is_direct": false, "least_direct_gap_eV": 2.54, "density_g_per_cm3": 2.17, "volume_Å3_per_atom": 23.19, "magnetic_order": "none", "dimensions_of_bonding": 0, "is_polar": true, "nearest_neighbours_Å": {"S–O": 1.48, "S–S": 2.0}, "neighbours": {"S1, S2, S3, S4, S5, S6 and S7": "2 S at 2.00 to 2.23 Å (102 to 109° apart)", "S8": "1 O at 1.48 Å and 2 S at 2.23 Å", "O": "1 S at 1.48 Å"}, "lowest_mixture_of_other_formulas": [{"formula": "S", "share_of_atoms": 0.833}, {"formula": "SO2", "space_group": "Aea2", "share_of_atoms": 0.167, "formation_energy_eV_per_atom": -1.067, "structure_is_from": "the Materials Project"}], "energy_above_that_mixture_meV_per_atom": 48}, "measured": ["Measured at an unlisted temperature: a = 13.197 Å, b = 7.973 Å and c = 8.096 Å (Luger et al., Chemische Berichte, 1976; COD 9012852). The relaxed volume is 2.0% smaller. In the measured cell, the relaxed fractional coordinates put every atom within 0.07 Å of its measured place.", "Measured: density 2.13 g/cm³.", "Measured: volume 23.66 Å³/atom (diffraction)."], "structure": {"cell": {"a": 13.177, "b": 8.01, "c": 7.91}, "sites": [["S", "4a", 0.0214, 0.0275, 0], ["S", "4a", 0.0311, 0.5342, 0.4914], ["S", "4a", 0.0915, 0.1406, 0.5696], ["S", "4a", 0.093, 0.3235, 0.3882], ["S", "4a", 0.121, 0.4524, 0.9201], ["S", "4a", 0.1457, 0.986, 0.1382], ["S", "4a", 0.2043, 0.5668, 0.0969], ["S", "4a", 0.2353, 0.8135, 0.9755], ["O", "4a", 0.1809, 0.8092, 0.8117]], "relaxed_in": "r²SCAN+rVV10", "before_relaxation": {"source": "a measured one from the Crystallography Open Database", "space_group": "Pca2_1", "cell": {"a": 13.197, "b": 7.973, "c": 8.096}, "sites": [["S", "4a", 0.0223, 0.0249, 0], ["S", "4a", 0.03, 0.5328, 0.49], ["S", "4a", 0.0904, 0.1411, 0.5655], ["S", "4a", 0.0912, 0.3224, 0.3864], ["S", "4a", 0.1207, 0.454, 0.9189], ["S", "4a", 0.1439, 0.9792, 0.1406], ["S", "4a", 0.2029, 0.5655, 0.0957], ["S", "4a", 0.234, 0.8113, 0.9829], ["O", "4a", 0.1834, 0.8105, 0.8194]]}}, "notes_on_the_results": {"notes": ["The strongest bonds, judged by their lengths, form separate S₈O groups, and the shortest contact between those is S–O at 2.88 Å.", "The formation energy is relative to orthorhombic S₈ and O₂ molecules.", "The relaxed crystal is itself among the listed phases, one from the Materials Project, and the Materials Project or the COD lists a sample in its space group.", "No moments survive from a start with parallel spins.", "The band gap is indirect, from a point near k = (0, 0.5, 0.42) to Γ. The least direct gap lies at a point near k = (0.17, 0, 0). Here k is in the reciprocal axes of the conventional cell."]}, "run_times": {"relaxation_and_ground_state": ["The learned potential PET-MAD, first guess at the structure, which DFT may not use (36 atoms): 12 s on 4 vCPUs (Intel Xeon).", "r²SCAN+rVV10 single point (36 atoms, 18 k-points, spin-polarised): 19 s on 16 vCPUs (AMD EPYC).", "r²SCAN+rVV10 relaxation, 2 runs (36 atoms): 3 s (75 k-points, 2 steps) and 7 s (18 k-points, 13 steps) on one H100 GPU.", "r²SCAN+rVV10 single point with band energies, 2 runs (36 atoms, 18 k-points): 15 s (bands at 23 k-points) and 16 s (bands at 13 k-points) on 16 vCPUs (AMD EPYC).", "r²SCAN+rVV10 single point with band energies (36 atoms, 18 k-points, bands at 15 k-points): 3 s on one H100 GPU.", "Together these used 14 vCPU-minutes and 13 s of an H100."]}}